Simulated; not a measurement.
{"formula": "YCo2GeN", "space_group": "Cmcm", "property": "band gap", "method": {"name": "HSE06, without phonons or spin–orbit coupling", "program": "dft", "known_error": "In our tests HSE06 left no gap in two magnets that are measured to have one of about 1 eV or more."}, "notes": ["The calculation keeps the crystal's symmetry, so it could miss a gap that needs orbitals or charges to order, or atoms to pair.", "The remaining notes are on the crystal's structure and ground state.", "r²SCAN can give a metal moments that are too large, or that the real one lacks, and can choose the wrong order.", "r²SCAN puts the magnetic metals Cr, Fe and Co too low in energy beside many of their compounds, so this crystal's energy above the hull may be too high."], "caution": "Some of these results are doubtful; see the notes after them.", "values": {"band_gap_eV": 0.0}, "structure": {"cell": {"a": 3.544, "b": 10.973, "c": 6.841}, "sites": [["Y", "4c", 0, 0.4599, 0.25], ["Co", "8f", 0, 0.162, 0.0522], ["Ge", "4c", 0, 0.7332, 0.25], ["N", "4a", 0, 0, 0]], "relaxed_in": "r²SCAN", "starting_structure": "a calculated one from the Alexandria database"}, "ground_state": {"method": "r²SCAN", "program": "dft", "energy_above_hull_meV_per_atom": 121, "band_gap_eV": 0.0, "magnetic_order": "antiferromagnetic", "kind_of_order_is_decided_in_this_method": false}, "notes_on_the_results": {"notes": ["HSE06's state is the lower of two that were found with the d or f orbitals filled differently, by 1 meV per atom.", "The remaining notes are on the crystal's structure and ground state.", "The magnetic order is undecided, since the lowest states are too close to rank with confidence."]}, "run_times": {"this_property": ["HSE06 single point with band energies, 2 runs (20 atoms, 54 k-points, bands at 11 k-points, spin-polarised): 1.9 to 6.0 min each on 16 vCPUs.", "PBEsol+U single point, 2 runs (20 atoms, 12 k-points, spin-polarised): 14 to 21 s each on 4 vCPUs (Intel Xeon).", "PBEsol+U search for the lowest filling of the orbitals (20 atoms, 12 k-points, spin-polarised, light settings): 4.6 min on 4 vCPUs (Intel Xeon).", "PBEsol+U single point (20 atoms, 12 k-points, spin-polarised): 40 s on 4 vCPUs (Intel Xeon).", "Together these used 2.5 vCPU-hours."]}}